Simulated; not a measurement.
{"formula": "AuIBr", "space_group": "P-1", "property": "relaxed structure and formation energy", "method": {"name": "r²SCAN+rVV10", "program": "our DFT code", "known_error": "On crystals of molecules or chains in our tests, it missed measured formation enthalpies by 0.07 eV per atom and volumes by 3% on average. Its competing phases and elements may have used any of our builds. Put on one zero, their energies agreed within 0.13 meV per atom in nine of ten, but about one magnetic run in fifty ended in another state."}, "notes": ["A learned potential took the relaxation's first steps, and DFT finished it. No distortion of lower symmetry was looked for, except any that an order of spins or orbitals brings, so the crystal may be unstable against one.", "The values with spin–orbit coupling rest on a further run, with no atom moved. All the others leave it out. In our tests on six compounds, our DFT code and VASP differed by 0.01 eV per atom on average in the coupling's effect on the formation energy.", "The hull is built from a list of measured and predicted phases of these elements, in the same method. Most of those were relaxed by a learned potential and then loosely by DFT, which in a few left the potential's cell as it was.", "In our tests the cohesive energies of 22 transition metals missed by 0.4 eV per atom on average, and a compound carries its elements' errors in proportion.", "The states at the Fermi level are averaged over about 0.1 eV.", "The formation energy is relative to fcc Au, solid I₂ and solid Br₂.", "Our list of phases has no other structure of this formula, so none was compared."], "caution": "Some of these results are doubtful; see the notes after them.", "structure": {"cell": {"a": 4.333, "b": 6.595, "c": 6.879, "alpha": 81.84, "beta": 84.08, "gamma": 76.37}, "sites": [["Au", "2i", 0.256, 0.0058, 0.2475], ["I", "2i", 0.2731, 0.2793, 0.9253], ["Br", "2i", 0.2209, 0.7493, 0.5635]], "relaxed_in": "r²SCAN+rVV10", "before_relaxation": {"source": "a guess, made by putting other elements into another crystal's structure, and relaxing or resizing it with learned potentials", "space_group": "P-1", "cell": {"a": 4.584, "b": 6.697, "c": 7.172, "alpha": 77.96, "beta": 79.73, "gamma": 72.14}, "sites": [["Au", "2i", 0.2456, 0.0032, 0.2531], ["I", "2i", 0.2803, 0.2813, 0.9263], ["Br", "2i", 0.2113, 0.7351, 0.5641]]}}, "values": {"formation_energy_eV_per_atom": -0.078, "energy_above_hull_meV_per_atom": 30, "cohesive_energy_eV_per_atom": 2.33, "band_gap_eV": 0.0, "states_at_fermi_level_per_eV_per_atom": 0.5, "unenhanced_sommerfeld_coefficient_mJ_per_K2_per_mol_of_atoms": 1.18, "density_g_per_cm3": 7.11, "volume_Å3_per_atom": 31.43, "magnetic_order": "none", "formation_energy_with_spin_orbit_eV_per_atom": -0.062, "band_gap_with_spin_orbit_eV": 0.0, "states_at_fermi_level_with_spin_orbit_per_eV_per_atom": 0.51, "dimensions_of_bonding": 1, "is_polar": false, "nearest_neighbours_Å": {"Au–Br": 2.57, "Au–I": 2.66}, "neighbours": {"Au": "2 Br at 2.57 and 2.65 Å and 2 I at 2.66 and 2.73 Å [AuBr₂I₂ square, angles 83 to 95°]", "I": "2 Au at 2.66 and 2.73 Å (90° apart)", "Br": "2 Au at 2.57 and 2.65 Å (97° apart)"}, "shortest_distances_of_other_pairs_Å": {"Au–Au": 3.82}, "lowest_mixture_of_other_formulas": [{"formula": "Au2I3Br3", "space_group": "P1", "share_of_atoms": 0.889, "formation_energy_eV_per_atom": -0.122, "structure_is_from": "our own calculations"}, {"formula": "Au", "share_of_atoms": 0.111}], "energy_above_that_mixture_meV_per_atom": 30}, "notes_on_the_results": {"notes": ["Through its 2 I and 2 Br, Au shares edges with 2 Au.", "The strongest bonds, judged by their lengths, form chains, and the shortest contact between those is I–I at 3.50 Å.", "No lower state came from starting with parallel or opposed spins.", "In our runs, under 1% of the halogen-rich crystals that began from a measured structure were metals without moments. So the real crystal may distort, split its valences or take moments, and have a gap, though HSE06 seldom opened one in such a metal's own structure."]}, "run_times": {"relaxation_and_ground_state": ["The learned potential PET-MAD, first guess at the structure, which DFT may not use (6 atoms): 9 s on 4 vCPUs (AMD EPYC).", "Our DFT code, r²SCAN+rVV10 single point, 4 runs (6 atoms): from 20 s (112 k-points, light settings) to 24 s (60 k-points, spin-polarised) on 4 vCPUs (Intel Xeon), summing to 84 s.", "Our DFT code, r²SCAN+rVV10 single point, 13 runs (spin-polarised, light settings): from 4 s (6 atoms, 112 k-points) to 27 s (12 atoms, 56 k-points) on 16 vCPUs, summing to 2.9 min.", "Our DFT code, r²SCAN+rVV10 relaxation, 4 runs (6 atoms): from 11 s (216 k-points, 2 steps) to 36 s (216 k-points, spin-polarised, 12 steps) on 16 vCPUs (AMD EPYC), summing to 1.8 min.", "Our DFT code, r²SCAN+rVV10 single point with band energies (6 atoms, 240 k-points, bands at 634 k-points): 11 s on 16 vCPUs (AMD EPYC).", "Our DFT code, r²SCAN+rVV10 single point with density of states (6 atoms, 112 k-points, 896-point k-mesh for the density of states): 11 s on 16 vCPUs (AMD EPYC).", "Our DFT code, r²SCAN+rVV10+SOC single point with density of states (6 atoms, 112 k-points, 896-point k-mesh for the density of states): 21 s on 16 vCPUs (AMD EPYC).", "Together these used 94 vCPU-minutes."]}}